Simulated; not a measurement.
{"formula": "BaCu2In3", "space_group": "P6/mmm", "property": "relaxed structure and formation energy", "method": {"name": "r²SCAN", "program": "dft", "known_error": "On alloys and other crystals with few anions or none in our tests, it missed measured formation enthalpies by 0.05 eV per atom and volumes by 1.5% on average. Its competing phases and elements may have used any of our builds. Put on one zero, their energies agreed within 0.13 meV per atom in nine of ten, but about one magnetic run in fifty ended in another state."}, "notes": ["The hull is built from a list of measured and predicted phases of these elements, in the same method. Most of those were relaxed by a learned potential and then loosely by DFT, which in a few left the potential's cell as it was.", "In our tests the cohesive energies of 22 transition metals missed by 0.4 eV per atom on average, and a compound carries its elements' errors in proportion.", "The states at the Fermi level are averaged over about 0.1 eV.", "The formation energy is relative to bcc Ba, fcc Cu and tetragonal In.", "Our list of phases has no other structure of this formula, so none was compared."], "values": {"formation_energy_eV_per_atom": -0.265, "energy_above_hull_meV_per_atom": 112, "cohesive_energy_eV_per_atom": 3.1, "band_gap_eV": 0.0, "states_at_fermi_level_per_eV_per_atom": 0.35, "unenhanced_sommerfeld_coefficient_mJ_per_K2_per_mol_of_atoms": 0.84, "density_g_per_cm3": 7.28, "volume_Å3_per_atom": 23.14, "magnetic_order": "none", "dimensions_of_bonding": 3, "is_polar": false, "nearest_neighbours_Å": {"Cu–In": 2.78, "Ba–Cu": 3.52}, "neighbours": {"Ba": "6 Cu at 3.52 Å, 12 In at 3.73 Å and 2 Ba at 4.30 Å", "Cu": "6 In at 2.78 Å, 3 Ba at 3.52 Å and 3 Cu at 3.52 Å", "In": "4 Cu at 2.78 Å, 4 In at 3.05 Å and 4 Ba at 3.73 Å [icosahedron]"}, "lowest_mixture_of_other_formulas": [{"formula": "BaIn4", "space_group": "I4/mmm", "share_of_atoms": 0.417, "formation_energy_eV_per_atom": -0.513, "structure_is_from": "the Materials Project"}, {"formula": "Cu", "share_of_atoms": 0.333}, {"formula": "BaIn2", "space_group": "Imma", "share_of_atoms": 0.25, "formation_energy_eV_per_atom": -0.655, "structure_is_from": "the Materials Project"}], "energy_above_that_mixture_meV_per_atom": 112}, "structure": {"cell": {"a": 6.105, "c": 4.301}, "sites": [["Ba", "1a", 0, 0, 0], ["Cu", "2c", "1/3", "2/3", 0], ["In", "3g", 0.5, 0, 0.5]], "relaxed_in": "r²SCAN", "before_relaxation": {"source": "a guess, made by putting other elements into a known structure and scaling its cell", "space_group": "P6/mmm", "cell": {"a": 6.014, "c": 4.68}, "sites": [["Ba", "1a", 0, 0, 0], ["Cu", "2c", "1/3", "2/3", 0], ["In", "3g", 0.5, 0, 0.5]]}}, "notes_on_the_results": {"notes": ["DFT reaches this structure both by itself and after a learned potential has taken the relaxation's first steps. No distortion of lower symmetry was looked for, except any that an order of spins or orbitals brings, so the crystal may be unstable against one.", "No lower state came from starting with parallel spins."]}, "run_times": {"relaxation_and_ground_state": ["The learned potential PET-MAD, first guess at the structure, which DFT may not use (6 atoms): 9 s on 4 vCPUs (AMD EPYC).", "r²SCAN single point, 6 runs (6 atoms): from 9 s (288 k-points, light settings) to 16 s (768 k-points) on 4 vCPUs (AMD EPYC), summing to 73 s.", "r²SCAN relaxation, 3 runs (6 atoms): from 9 s (150 k-points, 2 steps) to 13 s (324 k-points, 4 steps) on 4 vCPUs (AMD EPYC), summing to 33 s.", "r²SCAN single point with band energies (6 atoms, 441 k-points, bands at 152 k-points): 14 s on 4 vCPUs (AMD EPYC).", "Together these used 8.6 vCPU-minutes."]}}